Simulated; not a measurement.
{"series": "The residual resistivity of metals with Ta on sites of the host, about 6 for each 100 of all the crystal's sites", "what_changes": "the host", "about": "These values are gathered from the members' own records, and the series may have further members that aren't given here. A pair of members is compared in the methods that have both. The methods disagree on it if two put it in opposite orders, each by more than any stated margin, and it's otherwise too close to tell if one is within that margin. Signs are counted likewise. A percentage is null where the mean size is within the margin. Agreement between methods doesn't show that they're right.", "quantities": [{"quantity": "the residual resistivity, in µΩ·cm", "methods_and_checks": ["The Kubo–Greenwood formula on plane-wave DFT in VASP, with our own extrapolation from an added scattering rate η to none, in three random supercells of about 200 sites, with their atoms at rest after relaxations by a learned potential and then PBEsol. The cells' scatter leaves a value unsure by several per cent or more, in all the methods alike, so close members' order is unsure. We didn't calculate whether a crystal would hold so much disorder. We compared about 680 of our results with about 3 defects for each 100 sites, in PBEsol, with the dilute limit by another method and program, which they needn't match exactly. In hosts with ample carriers, about 530 defects with no spin gave a median of 0.99 times that limit, with four fifths between 0.78 and 1.22 times, and all between 0.3 and 2.5. Another 70 weak scatterers, whose limit is under 5 µΩ·cm, gave 0.8 to 2.3 times, and 34 that were run with spin 0.2 to 1.9. In semimetals and other hosts with few carriers, 46 gave 0.1 to 3.3 times. That leaves out the cases that we call unresolved and ten whose guests lay in another place, and no larger amount was compared. The functionals share these errors, so their spread is no bound on them. This method narrowly passed its lab check on crystals. r²SCAN (or PBEsol, for three with moments) was off by a factor of 1.32 on average, where our limit for passing is 1.35, against the measured residual resistivities of 21 crystals with 2 to 26% of vacancies or solutes. It gave 0.6 to 1.3 times the measured value, but 3.5 times for one nitride whose perfect crystal is unstable. It put in the right order all ten pairs that differ only in amount, and whose measured values differ by over 20%. None had interstitials or exchanged atoms, and none was of NiAl, TiN, Ru, Mo, Rh or Ir."], "members": [{"member": "Cu (fcc), with 5.8 for each 100 of all its sites", "r²SCAN": 85.2, "PBEsol": 85.0, "LDA": 85.0}, {"member": "Al (fcc), with 5.8 for each 100 of all its sites", "r²SCAN": 40.6, "PBEsol": 39.2, "LDA": 39.0}, {"member": "Ir (fcc), with 5.8 for each 100 of all its sites", "note": "Spin–orbit coupling, which these values lack, raised the resistivity of a lone defect of their sort by 24% in our other runs.", "r²SCAN": 18.4, "PBEsol": 17.0, "LDA": 17.1}, {"member": "Mo (bcc), with 6.0 for each 100 of all its sites", "note": "Spin–orbit coupling, which these values lack, raised the resistivity of a lone defect of their sort by 25% in our other runs.", "r²SCAN": 2.6, "PBEsol": 2.5, "LDA": 2.4}, {"member": "Rh (fcc), with 5.8 for each 100 of all its sites", "r²SCAN": 15.9, "PBEsol": 15.6, "LDA": 15.5}, {"member": "Ru (hcp), with 6.2 for each 100 of all its sites", "r²SCAN": 18.7, "PBEsol": 18.3, "LDA": 17.9}, {"member": "W (bcc), with 6.0 for each 100 of all its sites", "note": "In r²SCAN, PBEsol and LDA a higher range of η moves the value by over 20%. Spin–orbit coupling, which these values lack, raised the resistivity of a lone defect of their sort by 30% in our other runs.", "r²SCAN": 1.8, "PBEsol": 1.8, "LDA": 1.8}], "agreement": {"margin": 2.0, "all methods": {"on_each_member's_sign": {"agree": 6, "disagree": 0, "too_close_to_tell": 1}, "on_each_pair's_order": {"agree": 18, "disagree": 0, "too_close_to_tell": 3}}, "PBEsol against r²SCAN": {"on_each_member's_sign": {"agree": 6, "disagree": 0, "too_close_to_tell": 1}, "on_each_pair's_order": {"agree": 18, "disagree": 0, "too_close_to_tell": 3}, "mean_difference": -0.543, "mean_absolute_difference_as_percent_of_the_mean_size": 2.1, "mean_absolute_difference_in_changes_between_members_as_percent_of_their_mean_size": 2.1}, "LDA against r²SCAN": {"on_each_member's_sign": {"agree": 6, "disagree": 0, "too_close_to_tell": 1}, "on_each_pair's_order": {"agree": 18, "disagree": 0, "too_close_to_tell": 3}, "mean_difference": -0.643, "mean_absolute_difference_as_percent_of_the_mean_size": 2.5, "mean_absolute_difference_in_changes_between_members_as_percent_of_their_mean_size": 2.3}}}]}